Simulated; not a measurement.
{"what": "The passage of one In atom through monolayer 1H-MoS₂ with O in place of both S atoms of one column.", "series": ["Metals through monolayer 1H-MoS₂ with O in place of both S atoms of one column (the metal changes)", "In through openings in monolayer 1H-MoS₂ (the opening changes)"], "method": "Plane-wave PAW DFT in our DFT code, with a smooth cutoff about 540 eV, Gaussian smearing of 0.01 eV, a dipole correction and a search for lower electronic states at each minimum and top. Structures, and every value that names no other method, are from r²SCAN+rVV10 on Γ alone, at its own lattice constant. The values of HSE06+rVV10, rev-vdW-DF2, RPBE are single points at those structures, and not their own minima or saddles. HSE06's rVV10 has our DFT code's own fitted damping. RPBE has no dispersion. Each value under energies includes the change that r²SCAN+rVV10 gave on a Γ-centred 3×3 k-mesh. The periodic cell is neutral, with one guest, and the sheet free-standing, with no substrate, metal film or field. Energies are static, with no zero-point or thermal terms, and with collinear spin and no spin–orbit coupling.", "search": "The learned potential PET-MAD-S 1.6 proposed the structures: it dropped the atom on up to ten spots of each face (or of one, where they're alike) and put it at 16 random places in the sheet, all within 2.4 Å of the defect's middle, and relaxed 13 ways through, of which 3 had their minima relaxed in DFT. The minima and tops given here were then relaxed in r²SCAN+rVV10, with every atom free and the cell fixed, the tops by a climbing elastic band. The atom was also dropped into the widest channel in r²SCAN+rVV10 itself. The path is the lowest over all those hops, which may be joined through copies by symmetry. Hops that looked far lower than the highest weren't climbed. No path was tried on which the atom stays behind in place of one of the sheet's, so a lower route may exist.", "lab_check": "The barriers are unchecked, as we found no measured one for a metal's passage through a known opening. Against related measurements, mostly on supported sheets or bulk crystals, r²SCAN+rVV10 missed two of our marks. Taking a top under the free atom's energy plus 0.3 eV as passable, it gave 4 of 5 reported outcomes (3 of them inferred with DFT's help), but not the only one that was blocked, Au at bilayer silica. For K on graphene it gave a binding 46% (0.46 eV) stronger, and a height just over 7% lower, than those on graphite, against marks of 25% and 7%. It met our marks on 6 bond lengths in graphene's holes (1.2% off on average; 4 are EXAFS fits of N-doped carbon powders) and on adatoms' sites and magnetism (5 of 6 right, but not Co's site).", "known_errors": "The search can miss a lower path or minimum. A second one, with other random starts and twice the effort, moved 5 of 58 random cases' barriers by over 0.1 eV: one down by 0.4 eV (53%), and four up by 8 to 14%. Another learned potential led DFT to a barrier over 0.1 eV lower in 2 of 27 (by 4 to 5%), and to such a deeper minimum in 1 of 28 (by 7% of its binding). Cells about twice as large moved 10 barriers by 0.05 eV on average (1.5% of their mean, but 45% of the smallest), and their binding energies by up to 7%, though the cases that depend most on the k-mesh weren't among them. In 4 cases VASP, on the same structures, differed by up to 0.02 eV in the barrier (at most 8%) and up to 0.13 eV in the binding energy (29% of that one).", "definitions": "A minimum counts if the guest has pulled none of the sheet's atoms from its place and lies within 3.2 Å of the defect's axis, or else only where no other was found. A landing is the lowest such one that an atom dropped from that side relaxed into, which can lie within the sheet, or at which the proposed paths stopped at over 2.1 Å from the middle on that side, if the way from there has the same top. A barrier is the path's top over that landing, so it leaves out the energy to get away again afterwards. The binding energy is the free atom's and the empty sheet's, less that of the deepest minimum that counts, which needn't lie on the path. A height is over the sheet's middle plane, as that lies about the atom. The solid metal is tetragonal In.", "empty_sheet": {"cell": "Mo27S52O2", "unstrained_lattice_constant_A": 3.172, "faces_are_alike": true, "widest_straight_channel_radius_to_the_nuclei_A": 1.77, "cell_moment_muB": {"r²SCAN+rVV10": 0.0, "HSE06+rVV10": 0.0, "rev-vdW-DF2": 0.0, "RPBE": 0.0}, "highest_filled_and_lowest_empty_level_from_the_upper_vacuum_eV": {"r²SCAN+rVV10": [-6.11, -4.48], "HSE06+rVV10": [-6.43, -4.36]}, "about": "This is the lowest form that was found from starts near the plain cut. One whose atoms have hopped to other sites could be lower.", "largest_move_as_the_opening_relaxed_A": 0.16}, "free_atom_moment_muB": {"r²SCAN+rVV10": 1.0, "HSE06+rVV10": 1.0, "rev-vdW-DF2": 1.0, "RPBE": 1.0}, "energies": {"barrier_from_above_eV": {"r²SCAN+rVV10": 6.62, "HSE06+rVV10": 5.88, "rev-vdW-DF2": 6.76, "RPBE": 7.08}, "binding_energy_eV": {"r²SCAN+rVV10": 1.85, "HSE06+rVV10": 1.94, "rev-vdW-DF2": 1.67, "RPBE": 0.96}, "top_over_the_free_atom_eV": {"r²SCAN+rVV10": 4.77, "HSE06+rVV10": 3.94, "rev-vdW-DF2": 5.09, "RPBE": 6.12}, "deepest_minimum_over_the_solid_metal_eV": {"r²SCAN+rVV10": 0.79}, "top_over_the_solid_metal_eV": {"r²SCAN+rVV10": 7.41}, "deepest_minimum_over_an_adatom_on_the_perfect_sheet_eV": {"r²SCAN+rVV10": -0.45, "HSE06+rVV10": -0.45, "rev-vdW-DF2": -0.4, "RPBE": -0.29}, "top_over_an_adatom_on_the_perfect_sheet_eV": {"r²SCAN+rVV10": 6.17, "HSE06+rVV10": 5.43, "rev-vdW-DF2": 6.36, "RPBE": 6.79}}, "agreement": {"barrier_from_above": "The 4 functionals span 1.20 eV (18% of r²SCAN+rVV10's value), and agree on the sign.", "binding_energy": "The 4 functionals span 0.98 eV (53% of r²SCAN+rVV10's value), and agree on the sign.", "top_over_the_free_atom": "The 4 functionals span 2.18 eV (46% of r²SCAN+rVV10's value), and agree on the sign."}, "rates": {"about": "log₁₀ of the passages a second of an atom at the upper landing, by Arrhenius's law with an assumed, and not calculated, attempt frequency of 10¹³ per second. It leaves out getting away on the far side, and the atom's leaving by easier ways.", "at_100_C": {"r²SCAN+rVV10": -76.4, "HSE06+rVV10": -66.4, "rev-vdW-DF2": -78.3, "RPBE": -82.6, "spread_in_decades": 16.2}, "at_400_C": {"r²SCAN+rVV10": -36.6, "HSE06+rVV10": -31.0, "rev-vdW-DF2": -37.6, "RPBE": -40.0, "spread_in_decades": 9.0}}, "landing_from_above": {"height_A": 3.35, "nearest_neighbours_A": {"O": [2.28]}, "guest_hirshfeld_moment_muB": 0.0, "guest_bader_charge_e": 0.81, "largest_move_of_a_sheet_atom_A": 0.04, "cell_moment_muB": {"r²SCAN+rVV10": 1.0, "HSE06+rVV10": 1.0, "rev-vdW-DF2": 1.0, "RPBE": 1.0}, "about_the_moments": "On the finer k-mesh r²SCAN+rVV10 gives the cell 0.56 μB, so these moments, and the splitting of any levels, come partly from the coarser one.", "highest_filled_and_lowest_empty_level_from_the_upper_vacuum_eV": {"r²SCAN+rVV10": [-4.21, -4.12], "HSE06+rVV10": [-4.32, -3.99]}}, "top_of_the_path": {"height_A": 0.0, "nearest_neighbours_A": {"O": [2.08, 2.08], "Mo": [2.43, 2.63, 2.82, 3.06]}, "guest_hirshfeld_moment_muB": 0.04, "guest_bader_charge_e": 0.97, "sheet_bonds_opened": ["Mo–O from 2.06 to 4.26 Å", "Mo–O from 2.06 to 4.26 Å"], "sheet_bonds_made": ["Mo–S from 4.10 to 2.49 Å", "Mo–S from 4.10 to 2.49 Å"], "largest_move_of_a_sheet_atom_A": 1.76, "cell_moment_muB": {"r²SCAN+rVV10": 1.0, "HSE06+rVV10": 1.0, "rev-vdW-DF2": 1.0, "RPBE": 1.0}, "highest_filled_and_lowest_empty_level_from_the_upper_vacuum_eV": {"r²SCAN+rVV10": [-5.51, -5.02], "HSE06+rVV10": [-5.84, -4.86]}, "energy_of_bending_the_sheet_alone_eV": 7.33}, "path": {"about": "From above to below, in r²SCAN+rVV10, without the finer mesh. Energies count from the landing from above, and the images' include the smearing's entropy.", "steps": [{"minimum_eV": 0.0, "height_A": 3.35, "nearest_neighbours_A": {"O": [2.28]}}, {"hop": "climbed", "top_eV": 6.71, "images_height_A": [3.35, 2.97, 2.31, 0.95, 0.0, -1.0, -2.34, -2.97, -3.35], "images_eV": [0.0, 2.26, 5.37, 6.54, 6.71, 6.53, 5.32, 2.24, 0.0], "images_cell_moment_muB": [1.0, 1.0, 3.0, 1.0, 1.0, 1.0, 3.0, 1.0, 1.0]}, {"minimum_eV": 0.0, "height_A": -3.35, "nearest_neighbours_A": {"O": [2.28]}}], "crosses_this_far_from_the_axis_A": 1.1, "higher_paths_tops_eV": [6.87, 7.1]}, "structures": {"about": "Cartesian positions in Å, from r²SCAN+rVV10, of the guest and of 24 of the sheet's atoms about its way.", "cell": [[14.276, 8.242, 0.0], [-14.276, 8.242, 0.0], [0.0, 0.0, 17.0]], "empty": ["Mo 3.14 -1.81 0.00", "Mo 1.46 0.84 0.00", "S 3.10 0.01 1.55", "S 3.10 0.01 -1.55", "S -4.75 2.74 1.56", "Mo -1.46 0.84 0.00", "O 0.00 0.00 1.17", "O 0.00 0.00 -1.17", "Mo -3.16 3.63 0.00", "S -1.56 2.68 1.55", "S -1.56 2.68 -1.55", "Mo 0.00 3.63 0.00", "S 1.56 2.68 1.55", "S 1.56 2.68 -1.55", "Mo 3.16 3.63 0.00", "Mo -3.14 -1.81 0.00", "S -1.54 -2.69 1.55", "S -1.54 -2.69 -1.55", "Mo 0.00 -1.69 0.00", "S 1.54 -2.69 1.55", "S 1.54 -2.69 -1.55", "Mo -4.72 0.92 0.00", "S -3.10 0.01 1.55", "S -3.10 0.01 -1.55"], "landing_from_above": ["In -0.64 0.38 3.36", "Mo 3.14 -1.81 0.00", "Mo 1.49 0.86 0.00", "S 3.11 0.01 1.55", "S 3.11 0.02 -1.55", "S -4.77 2.75 1.56", "Mo -1.47 0.85 -0.01", "O 0.00 0.00 1.20", "O 0.01 0.00 -1.14", "Mo -3.18 3.64 0.00", "S -1.56 2.69 1.55", "S -1.57 2.69 -1.55", "Mo 0.01 3.63 0.00", "S 1.57 2.68 1.56", "S 1.57 2.68 -1.55", "Mo 3.16 3.64 0.00", "Mo -3.14 -1.82 0.00", "S -1.54 -2.70 1.55", "S -1.54 -2.70 -1.55", "Mo 0.00 -1.72 0.00", "S 1.54 -2.70 1.55", "S 1.54 -2.70 -1.55", "Mo -4.74 0.93 0.00", "S -3.11 0.01 1.55", "S -3.12 0.02 -1.55"], "top_of_the_path": ["In -0.77 0.73 0.00", "Mo 3.31 -1.90 0.00", "Mo 1.87 0.72 0.00", "S 3.37 -0.09 1.60", "S 3.37 -0.09 -1.60", "S -4.71 2.70 1.51", "Mo -3.00 1.69 0.00", "O 0.56 -0.30 1.23", "O 0.56 -0.30 -1.23", "Mo -3.17 4.13 0.00", "S -1.69 3.00 1.59", "S -1.69 3.00 -1.59", "Mo 0.03 3.69 0.00", "S 1.59 2.62 1.54", "S 1.59 2.62 -1.54", "Mo 3.16 3.58 0.00", "Mo -3.23 -1.86 0.00", "S -1.48 -2.61 1.52", "S -1.48 -2.61 -1.52", "Mo 0.31 -1.88 0.00", "S 1.74 -2.83 1.59", "S 1.74 -2.83 -1.59", "Mo -5.20 0.66 0.00", "S -3.46 -0.07 1.58", "S -3.46 -0.07 -1.58"]}, "run_times": ["relaxation with r²SCAN+rVV10 in our DFT code (3 atoms): 6 s on 8 vCPUs (AMD EPYC).", "starting structures, relaxed by the learned potential PET-MAD-S 1.6 (81 atoms): 46 s on 4 vCPUs (AMD EPYC).", "r²SCAN+rVV10 relaxations in our DFT code, with searches for lower electronic states, 11 runs (81 to 82 atoms): 117 to 1,585 s each on 16 vCPUs (AMD EPYC, Intel Xeon).", "a search for resting places and paths, by the learned potential PET-MAD-S 1.6 (82 atoms): 1,275 s on 8 vCPUs (Intel Xeon).", "r²SCAN+rVV10 climbing elastic band in our DFT code, with a search for lower electronic states at its top, 7 runs (82 atoms): 1,550 to 5,247 s each on 16 vCPUs (AMD EPYC, Intel Xeon).", "single points in our DFT code, with searches for lower electronic states, by r²SCAN+rVV10, rev-vdW-DF2, RPBE, 4 runs (1 to 82 atoms): 460 to 1,187 s each on 16 vCPUs (AMD EPYC, Intel Xeon).", "HSE06+rVV10 single point in our DFT code, started from r²SCAN+rVV10's, with searches for lower electronic states, 2 runs (82 atoms): 40 to 92 s each on one H100.", "single points in our DFT code, with searches for lower electronic states, by r²SCAN+rVV10 (81 atoms): 238 s on 16 vCPUs (Intel Xeon).", "HSE06+rVV10 single point in our DFT code, started from r²SCAN+rVV10's, with searches for lower electronic states, 2 runs (1 to 81 atoms): 26 to 44 s each on one H200.", "r²SCAN+rVV10 relaxation of the solid metal in our DFT code (1 atoms): 36 s on 8 vCPUs (Intel Xeon)."]}